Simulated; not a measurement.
{"formula": "RbCuZrSe3", "space_group": "Cmcm", "property": "relaxed structure and ground state", "method": {"name": "B3LYP", "program": "dft", "in_general": "The crystal is relaxed with density functional theory in a plane-wave PAW code, using B3LYP, a hybrid functional that was fitted to molecules, with a fifth of exact exchange, with spin. DFT starts from a learned potential's guess (PET-MAD or PET-OMat) where that lies near the starting structure, and from the starting structure too where the guess goes far. A few collinear magnetic orders are tried wherever a moment survives, and the relaxation keeps the starting symmetry unless such an order lowers it. All this is at 0 K, for perfectly ordered crystals, without zero-point energy, spin–orbit coupling, a Hubbard U or long-range dispersion forces. Here r²SCAN relaxes each crystal first and searches its magnetic orders. B3LYP then relaxes it again on a coarser k-mesh, and its energy is corrected to the usual mesh by the change that r²SCAN shows between the two. In HSE06, where we tested it, that leaves an error of about 2 meV per atom in an insulator, and up to 20 in a metal. Where both functionals give a crystal no moments and a gap of over 0.15 eV, and r²SCAN shows that the coarser mesh displaces its structure, that is corrected in the same way."}, "structure": {"cell": {"a": 3.993, "b": 15.695, "c": 10.413}, "sites": [["Rb", "4c", 0, 0.2546, 0.25], ["Cu", "4c", 0, 0.5333, 0.25], ["Zr", "4a", 0, 0, 0], ["Se", "4c", 0, 0.9387, 0.25], ["Se", "8f", 0, 0.3846, 0.5505]], "relaxed_in": "B3LYP", "starting_structure": "a calculated one from the Alexandria database", "before_relaxation": {"space_group": "Cmcm", "cell": {"a": 3.933, "b": 15.591, "c": 10.269}, "sites": [["Rb", "4c", 0, 0.2526, 0.25], ["Cu", "4c", 0, 0.5312, 0.25], ["Zr", "4a", 0, 0, 0], ["Se", "4c", 0, 0.9361, 0.25], ["Se", "8f", 0, 0.3829, 0.5531]]}}, "values": {"volume_Å3_per_atom": 27.19, "density_g_per_cm3": 4.86, "formation_energy_eV_per_atom": -1.323, "band_gap_eV": 1.52, "least_direct_gap_eV": 1.52, "magnetic_order": "none"}, "notes_on_the_results": {"notes": ["Relaxed RbCuZrSe₃: space group Cmcm, 12 atoms in the primitive cell, 27.19 Å³ per atom, 4.86 g/cm³", "Neighbours: Rb has 8 Se (2 at 3.51, 4 at 3.62 and 2 at 3.74 Å). Cu has 4 Se (2 at 2.44 and 2 at 2.49 Å) and 4 Zr at 3.32 Å [CuSe₄ tetrahedron, angles 107 to 116°]. Zr has 6 Se (4 at 2.75 and 2 at 2.78 Å) and 4 Cu at 3.32 Å [ZrSe₆ octahedron, angles 87 to 93°]. Se1 has 2 Cu at 2.49 Å (107° apart), 2 Zr at 2.78 Å and 2 Rb at 3.51 Å. Se2 has 1 Cu at 2.44 Å, 2 Zr at 2.75 Å and 3 Rb (2 at 3.62 and 1 at 3.74 Å). The shortest Rb–Rb distance is 3.99 Å, Cu–Cu 3.99 Å and Zr–Zr 3.99 Å.", "Formation energy: −1.323 eV per atom, from bcc Rb (space group Im-3m), fcc Cu (space group Fm-3m), hcp Zr (space group P6_3/mmc) and trigonal Se (space group P3_121).", "Magnetism: no moments. No lower state with moments came from a search in r²SCAN, or from a start with high spins in B3LYP.", "r²SCAN had relaxed the crystal to 25.56 Å³ per atom.", "Band gap (B3LYP): 1.52 eV, direct, at Γ. On this structure r²SCAN's gap is 0.60 eV, and direct."]}, "run_times": {"this_calculation": ["The learned potential PET-MAD, first guess at the structure, which DFT may not use (12 atoms): 10 s on 4 vCPUs (Intel Xeon).", "r²SCAN single point, 5 runs (12 atoms): from 14 s (48 k-points) to 25 s (160 k-points) on 4 vCPUs, summing to 91 s.", "r²SCAN relaxation (12 atoms, 81 k-points, 4 steps): 8 s on 16 vCPUs (AMD EPYC).", "B3LYP single point, 3 runs (12 atoms): from 36 s (48 k-points) to 2.0 min (81 k-points) on 16 vCPUs, summing to 4.3 min.", "B3LYP single point, 2 runs (12 atoms, 48 k-points): 2.8 min (spin-polarised) and 2.9 min on 16 vCPUs (AMD EPYC).", "PBEsol+U single point (12 atoms, 10 k-points, spin-polarised): 10 s on 4 vCPUs (Intel Xeon).", "B3LYP relaxation (12 atoms, 48 k-points, 6 steps): 87 s on 16 vCPUs (AMD EPYC).", "r²SCAN single point with band energies (12 atoms, 80 k-points, bands at 99 k-points): 21 s on 16 vCPUs (AMD EPYC).", "r²SCAN single point with band energies (12 atoms, 80 k-points, bands at 8 k-points): 18 s on 4 vCPUs (Intel Xeon).", "B3LYP single point with band energies (12 atoms, 81 k-points, bands at 3 k-points): 54 s on 16 vCPUs (AMD EPYC).", "Together these used 3.6 vCPU-hours."]}}